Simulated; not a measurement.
{"formula": "Ti3Cr2Ge3", "space_group": "P6_3/mcm", "property": "electric field gradients and quadrupole couplings", "method": {"name": "r²SCAN", "program": "dft", "known_error": "In our tests on 74 crystals, none a known magnet or with a U, 83 quadrupole couplings lay typically 10% from the measured ones, but small ones can be far off, and in four salts with nearly degenerate d orbitals Fe's Mössbauer splittings were mostly 1.6 to 3 times too large."}, "notes": ["The gradients are for atoms at rest. Vzz is the tensor's principal value of largest size. A coupling is the size of eQVzz/h, for the isotope's tabulated quadrupole moment Q (Stone, IAEA, INDC(NDS)-0833, 2021).", "The gradients are those of the magnetic state, whose order, uneven filling of the orbitals or slight distortion can give a site a gradient or an asymmetry that the structure's symmetry forbids. Where it makes a site's atoms differ, the largest is given. An NQR line leaves out the hyperfine field of that order, which would split it.", "The remaining notes are on the crystal's structure and ground state.", "r²SCAN puts the magnetic metals Cr, Fe and Co too low in energy beside many of their compounds, so one that has been made can seem unstable, most of all where that element is among its competing phases.", "r²SCAN can give a metal moments that are too large, or that the real one lacks, and can choose the wrong order."], "caution": "Some of these results are doubtful; see the notes after them.", "values": {"sites": {"Ti": {"Vzz_1e21_V_per_m2": -1.65, "asymmetry": 0.86, "Vzz_axis": "at right angles to c (towards a neighbouring Ge)", "isotope": "49Ti", "quadrupole_coupling_size_MHz": 9.83, "highest_NQR_line_MHz": 1.94}, "Cr": {"Vzz_1e21_V_per_m2": -0.88, "asymmetry": 0.0, "isotope": "53Cr", "quadrupole_coupling_size_MHz": 3.21, "highest_NQR_line_MHz": 1.6}, "Ge": {"Vzz_1e21_V_per_m2": 7.64, "asymmetry": 0.54, "isotope": "73Ge", "quadrupole_coupling_size_MHz": 36.2, "highest_NQR_line_MHz": 5.89}}}, "structure": {"cell": {"a": 7.414, "c": 5.076}, "sites": [["Ti", "6g", 0.2432, 0, 0.25], ["Cr", "4d", "1/3", "2/3", 0], ["Ge", "6g", 0.604, 0, 0.25]], "relaxed_in": "r²SCAN", "starting_structure": "a calculated one, made by putting other elements into a structure from the Materials Project or the Crystallography Open Database and relaxing it with the learned potential PET-OMat"}, "ground_state": {"method": "r²SCAN", "program": "dft", "energy_above_hull_meV_per_atom": 30, "magnetic_order": "antiferromagnetic"}, "notes_on_the_results": {"notes": ["At Cr and Ge, a coarser mesh of k-points may change the gradient by up to a quarter, or by 0.04 × 10²¹ V/m² where it is small.", "Where the asymmetry is near 1, Vzz's sign and axis say little."]}, "run_times": {"this_property": ["r²SCAN single point with electric field gradients, 2 runs (16 atoms, spin-polarised): 28 s (490 k-points) and 60 s (1,053 k-points) on 16 vCPUs (AMD EPYC)."]}}